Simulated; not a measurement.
{"formula": "KInTe2", "space_group": "I4/mcm", "property": "effective masses", "method": {"name": "r²SCAN+rVV10 without spin–orbit coupling or phonons, as the bare bands' conductivity masses, averaged over each edge's carriers at 300 K", "program": "The DFT code and BoltzTraP2 26.3.1", "known_error": "In our tests against HSE06 with spin–orbit coupling, r²SCAN's mean masses were 8% off for the electrons of 12 semiconductors and 13% off for the holes of nine, which were mostly too light."}, "notes": ["A carrier's mass is the harmonic mean over directions.", "The distance to the next band is the least at one k-point, among the states within 0.1 eV of the edge.", "Spin–orbit coupling on its heavy atoms can change the masses markedly.", "Coordinates of k are in the reciprocal axes of the conventional cell.", "The remaining notes are on the crystal's structure and ground state.", "The gap in r²SCAN+rVV10 is typically 20 to 30% too narrow, by our tests.", "With spin–orbit coupling a gap in r²SCAN+rVV10 is usually too narrow, so it needn't be nearer the real one than the gap without."], "caution": "Some of these results are doubtful; see the notes after them.", "structure": {"cell": {"a": 8.603, "c": 7.329}, "sites": [["K", "4a", 0, 0, 0.25], ["In", "4b", 0, 0.5, 0.25], ["Te", "8h", 0.1769, 0.6769, 0]], "relaxed_in": "r²SCAN+rVV10", "starting_structure": "a measured one from the Crystallography Open Database"}, "values": {"electron_mass_mₑ": 0.3, "electron_masses_by_direction_mₑ": {"in the ab plane": 0.33, "along c": 0.26}, "electron_density_of_states_mass_mₑ": 0.3, "effective_density_of_conduction_states_at_300_K_per_cm3": 4e+18, "conduction_bottom_at": "zone-boundary point k = (1, 0, 0)", "distance_to_the_next_conduction_band_eV": 1.93, "hole_mass_mₑ": 0.69, "hole_masses_by_direction_mₑ": {"in the ab plane": 0.56, "along c": 1.2}, "hole_density_of_states_mass_mₑ": 1.9, "effective_density_of_valence_states_at_300_K_per_cm3": 6.6e+19, "valence_top_at": "near k = (0.23, 0.23, 0)", "distance_to_the_next_valence_band_eV": 0.09}, "ground_state": {"method": "r²SCAN+rVV10", "program": "dft", "energy_above_hull_meV_per_atom": 0, "magnetic_order": "none"}, "notes_on_the_results": {"notes": ["With spin–orbit coupling the valence top is at Γ, so the holes' masses may differ from these."]}, "run_times": {"this_property": ["r²SCAN+rVV10 single point with band energies, 5 runs (8 atoms, 32 k-points): from 6 s (bands at 1 k-point) to 62 s (bands at 249 k-points) on 4 vCPUs, summing to 1.9 min.", "r²SCAN+rVV10 single point with band energies (8 atoms, 32 k-points, bands at 320 k-points): 7 s on 16 vCPUs (AMD EPYC).", "r²SCAN+rVV10 single point with band energies (8 atoms, 32 k-points, bands at 320 k-points): 3 s on one H100 GPU.", "BoltzTraP2, band interpolation and Boltzmann transport (8 atoms, 5 bands, 646 irreducible k-points): 11 s on 4 vCPUs (Intel Xeon).", "Together these used 10 vCPU-minutes and 3 s of an H100."]}}